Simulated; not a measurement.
{"material": "amorphous SiO₂/largely crystalline HfO₂ with an oxide layer of 75% Pa and 25% B", "family": "dipole layers between amorphous silica and largely crystalline hafnia", "design": {"dopant": "B", "codopant": "Pa", "share": 75}, "added_cations_1e14_per_cm2": {"B": 1.81, "Pa": 5.44}, "method": "Learned potentials made this structure. NEP89 quenched the two films, and PET-MAD relaxed them, and then, with every mass set to 25 u, melted the middle of the stack at 5000 K, held it at 3200 K for 4.5 ps, cooled it to 1400 K in 9 ps and then to 100 K, and relaxed it. r²SCAN at 500 eV (PAW, Γ point, dipole correction) then relaxed it for up to 12 steps, towards 0.12 eV/Å. Atoms tagged 0 stayed where the potentials put them, and those tagged 2 moved as one body. The undoped stacks' and crystalline oxides' values were calculated beforehand in the DFT code, with the same PAW files. A threshold shift is the vacuum step of a blank, which is the same stack with a layer of HfO₂, less this stack's.", "check_against_measurements": "This method missed its check: for six elements, differences between mean shifts were 0.32 V off, where 0.25 was allowed and predicting no change gives 0.44. That supports a large change's direction, and not its size. The other quantities are unchecked. No measured shift was compared for B. No measured shift was compared for Pa.", "limits": "There is no silicon channel, gate metal or fixed charge, and the layer was put at the interface by hand. The potentials have no explicit long-range electrostatics. PET-MAD's energies favour large dipoles more than r²SCAN's do, so it probably exaggerates differences between layers. The slab's free faces can set its gap. The melt's height is fixed by an assumed volume for each oxide, which the added thickness mostly repeats.", "note": "This is one small glass. Its step scatters from glass to glass by 0.6 to 1.2 V, depending on the layer, so only the mean of many is a prediction. A state's shares are as the DFT code divides it among the atoms, and another division would give other shares.", "zero_of_the_shifts": "The blank only adds HfO₂ to HfO₂, which should shift nothing, yet its vacuum step lies 0.26 ± 0.05 V from that of the stack with no layer, for an unknown cause. So the zero of these shifts is unsure by about that much, and those from the blank were mostly more negative than the measured ones. This layer's mean shift is negative from the blank and positive from the stack with no layer, so the calculation doesn't show which way it moves a threshold.", "threshold_shift_of_all_cells_V": {"mean": -0.244, "standard_error": 0.064, "cells": 126, "mean_from_the_stack_with_no_layer": 0.022}, "r2SCAN": {"vacuum_step_hafnia_less_silica_eV": -1.32, "slab_gap_eV": 3.043, "highest_filled_state_shares": {"Si": 0.0, "O": 0.94, "Hf": 0.04, "B": 0.0, "Pa": 0.02}, "lowest_empty_state_shares": {"Si": 0.0, "O": 0.09, "Hf": 0.01, "B": 0.0, "Pa": 0.9}, "threshold_shift_V": -0.153, "largest_force_left_eV_per_angstrom": 0.083, "dopants": {"B": {"effective_coordination_number": 2.99, "oxygen_bond_angstrom": 1.372, "share_of_its_oxygens_on_Si": 0.33, "share_of_its_oxygens_on_Hf": 0.17}, "Pa": {"effective_coordination_number": 5.25, "oxygen_bond_angstrom": 2.179, "share_of_its_oxygens_on_Si": 0.11, "share_of_its_oxygens_on_Hf": 0.75}}, "Si_O_Si_bridges": 45, "oxygens_on_one_Si": 6, "O_O_bonds": 0}, "structure_from_the_learned_potentials": {"cell_angstrom": [10.5, 10.5, 29.0], "elements": "Si Si O O O O O Si O O Si O O O Si O O O Si O O Si Si O O O O Si O O O O Si O Si O Si O Si O O O O O Si O Si Si Si O O Si Si O O O O O O Si O O O O O Si O Si Si O Si O O O O Hf O Hf Hf Hf O O O O O O Hf Hf Hf O O O Hf Hf Hf O O O O O Hf O O O O Hf Hf O O Hf O Hf O O O Hf Hf O O O Hf Hf O O Hf O Hf Hf O Hf O Hf O O O O O O O O O O O O O B O O O Pa Pa O O Pa Pa O Pa O O O Pa O O B O O O O O O", "tags": "00011101010000001100100100011011000111101101111110000000010110110001011022212212211211211212211211212222111122221212121212111122212211111111222211111111111111111111111111", "positions_angstrom": [[7.484, 8.54, 6.08], [7.099, 0.85, 6.069], [1.597, 6.34, 5.738], [5.262, 0.686, 12.156], [5.521, 4.454, 12.017], [8.358, 9.657, 11.381], [4.735, 9.194, 8.747], [1.507, 7.897, 10.845], [6.748, 2.186, 5.202], [0.184, 0.477, 10.835], [2.865, 2.581, 6.205], [6.34, 3.605, 7.313], [8.898, 7.745, 6.127], [1.711, 3.65, 5.768], [1.023, 4.974, 6.38], [5.766, 0.5, 6.969], [4.084, 6.42, 11.411], [8.038, 4.674, 11.664], [5.43, 6.338, 5.844], [4.28, 2.982, 5.565], [6.715, 2.421, 10.85], [6.027, 9.98, 8.219], [9.657, 0.68, 7.899], [9.912, 2.853, 11.248], [5.428, 6.012, 7.459], [2.886, 7.628, 7.695], [1.308, 4.886, 7.982], [3.978, 4.805, 11.511], [10.073, 5.124, 10.135], [9.919, 5.189, 6.188], [6.475, 0.233, 9.595], [7.186, 8.051, 12.665], [6.574, 5.019, 8.096], [10.076, 2.051, 8.693], [5.82, 3.424, 5.772], [1.778, 2.414, 10.101], [5.678, 1.181, 10.653], [1.031, 9.427, 14.812], [9.679, 4.415, 11.563], [6.456, 7.503, 5.414], [4.303, 1.616, 9.915], [2.015, 7.72, 12.367], [7.07, 8.876, 7.628], [10.25, 4.829, 12.982], [6.713, 4.005, 11.02], [6.462, 4.792, 9.647], [3.62, 7.499, 12.524], [4.548, 10.137, 13.179], [9.683, 9.748, 10.505], [3.097, 2.569, 7.805], [2.08, 8.963, 5.609], [1.762, 10.338, 6.439], [2.645, 7.499, 6.09], [8.332, 1.097, 7.089], [2.472, 10.2, 7.883], [7.482, 9.965, 5.269], [10.321, 6.966, 8.139], [1.665, 6.505, 10.048], [4.007, 6.961, 5.401], [0.576, 5.842, 9.087], [2.511, 8.902, 10.082], [2.395, 1.121, 5.684], [9.35, 9.968, 8.93], [3.689, 4.118, 10.066], [0.201, 0.15, 6.769], [9.241, 6.435, 7.017], [7.943, 5.784, 7.709], [0.246, 1.966, 10.209], [3.154, 8.936, 8.617], [3.932, 7.017, 14.044], [3.204, 2.69, 9.418], [5.884, 4.93, 5.116], [5.728, 4.266, 21.867], [5.731, 7.767, 21.861], [8.256, 0.773, 22.062], [0.625, 7.719, 19.638], [8.253, 7.771, 22.058], [4.472, 0.766, 23.445], [9.785, 4.912, 15.021], [9.722, 4.269, 23.456], [3.002, 7.764, 22.052], [9.325, 3.685, 18.929], [3.827, 4.009, 18.987], [0.481, 0.78, 21.863], [7.444, 7.582, 18.34], [5.21, 4.696, 14.769], [4.473, 4.265, 23.45], [9.631, 2.512, 17.26], [8.257, 5.652, 18.32], [5.762, 2.519, 23.824], [8.959, 6.88, 14.422], [0.478, 4.267, 21.874], [9.722, 7.77, 23.445], [5.859, 7.728, 19.705], [5.612, 4.364, 19.785], [3.322, 2.512, 23.879], [9.579, 6.362, 16.876], [6.363, 4.751, 17.936], [0.514, 9.521, 23.808], [2.98, 4.401, 12.704], [1.89, 9.517, 22.34], [0.48, 7.766, 21.863], [3.006, 0.77, 22.054], [3.323, 9.515, 23.866], [3.215, 3.132, 15.889], [8.223, 9.594, 18.261], [0.482, 4.407, 19.748], [6.209, 1.828, 14.805], [8.572, 6.025, 23.878], [9.725, 0.771, 23.448], [5.733, 0.777, 21.865], [1.886, 2.517, 22.353], [9.783, 6.134, 19.638], [5.761, 9.518, 23.812], [1.797, 6.02, 20.237], [7.138, 6.019, 22.35], [7.187, 0.106, 15.385], [8.253, 4.27, 22.07], [3.021, 10.395, 13.754], [3.323, 6.02, 23.876], [3.112, 6.008, 18.536], [7.14, 9.521, 22.348], [6.393, 2.481, 20.102], [5.092, 2.134, 17.61], [0.849, 0.791, 19.559], [4.53, 6.16, 20.012], [4.471, 7.764, 23.44], [1.886, 6.014, 22.352], [8.575, 9.52, 23.876], [2.857, 2.687, 17.803], [0.512, 6.022, 23.824], [7.138, 2.521, 22.355], [9.998, 8.67, 18.332], [4.601, 9.427, 19.956], [1.018, 1.706, 17.718], [8.035, 10.039, 13.686], [7.052, 5.882, 20.208], [8.77, 9.397, 16.226], [7.131, 9.55, 20.069], [9.436, 0.718, 18.865], [8.574, 2.519, 23.884], [5.762, 6.018, 23.817], [0.514, 2.516, 23.827], [3.002, 4.266, 22.067], [0.093, 3.242, 15.651], [7.879, 9.257, 12.61], [1.606, 4.429, 18.078], [3.068, 9.357, 15.925], [3.141, 1.041, 19.028], [7.084, 6.223, 13.696], [3.013, 4.924, 14.821], [8.007, 1.568, 16.596], [8.445, 4.214, 16.679], [5.238, 0.691, 19.367], [4.756, 8.093, 16.076], [6.45, 7.089, 15.59], [10.474, 7.974, 16.008], [3.619, 5.969, 16.542], [1.695, 7.382, 17.992], [7.793, 4.436, 14.332], [6.3, 3.346, 16.107], [6.332, 9.933, 17.239], [1.492, 9.499, 20.205], [2.355, 9.77, 14.807], [1.405, 2.603, 20.254], [4.557, 7.687, 18.108], [5.434, 9.737, 14.508], [4.446, 8.831, 12.232], [10.481, 8.372, 10.792], [1.057, 6.113, 15.163]]}, "structure_after_r2SCAN": {"cell_angstrom": [10.5, 10.5, 29.0], "elements": "Si Si O O O O O Si O O Si O O O Si O O O Si O O Si Si O O O O Si O O O O Si O Si O Si O Si O O O O O Si O Si Si Si O O Si Si O O O O O O Si O O O O O Si O Si Si O Si O O O O Hf O Hf Hf Hf O O O O O O Hf Hf Hf O O O Hf Hf Hf O O O O O Hf O O O O Hf Hf O O Hf O Hf O O O Hf Hf O O O Hf Hf O O Hf O Hf Hf O Hf O Hf O O O O O O O O O O O O O B O O O Pa Pa O O Pa Pa O Pa O O O Pa O O B O O O O O O", "tags": "00011101010000001100100100011011000111101101111110000000010110110001011022212212211211211212211211212222111122221212121212111122212211111111222211111111111111111111111111", "positions_angstrom": [[7.484, 8.54, 6.08], [7.099, 0.85, 6.069], [1.597, 6.34, 5.738], [5.41, 0.81, 12.109], [5.558, 4.386, 11.956], [8.358, 9.631, 11.245], [4.735, 9.194, 8.747], [1.573, 7.887, 10.879], [6.748, 2.186, 5.202], [0.216, 0.47, 10.817], [2.865, 2.581, 6.205], [6.34, 3.605, 7.313], [8.898, 7.745, 6.127], [1.711, 3.65, 5.768], [1.023, 4.974, 6.38], [5.766, 0.5, 6.969], [4.274, 6.488, 11.288], [8.104, 4.681, 11.695], [5.43, 6.338, 5.844], [4.28, 2.982, 5.565], [6.873, 2.456, 10.739], [6.027, 9.98, 8.219], [9.657, 0.68, 7.899], [9.949, 2.846, 11.239], [5.428, 6.012, 7.459], [2.886, 7.628, 7.695], [1.308, 4.886, 7.982], [4.068, 4.877, 11.433], [10.081, 5.122, 10.107], [9.919, 5.189, 6.188], [6.515, 0.253, 9.558], [7.33, 8.008, 12.601], [6.574, 5.019, 8.096], [10.076, 2.051, 8.693], [5.82, 3.424, 5.772], [1.817, 2.407, 10.098], [5.78, 1.26, 10.588], [1.248, 9.491, 14.685], [9.746, 4.411, 11.537], [6.456, 7.503, 5.414], [4.39, 1.717, 9.899], [2.214, 7.719, 12.351], [7.07, 8.876, 7.628], [10.399, 4.848, 12.909], [6.797, 4.024, 10.995], [6.508, 4.848, 9.656], [3.836, 7.559, 12.427], [4.718, 10.235, 13.096], [9.744, 9.726, 10.472], [3.097, 2.569, 7.805], [2.08, 8.963, 5.609], [1.762, 10.338, 6.439], [2.645, 7.499, 6.09], [8.332, 1.097, 7.089], [2.472, 10.2, 7.883], [7.482, 9.965, 5.269], [10.321, 6.966, 8.139], [1.682, 6.501, 10.063], [4.007, 6.961, 5.401], [0.592, 5.855, 9.082], [2.524, 8.911, 10.083], [2.395, 1.121, 5.684], [9.424, 9.929, 8.897], [3.674, 4.188, 10.02], [0.201, 0.15, 6.769], [9.241, 6.435, 7.017], [7.943, 5.784, 7.709], [0.28, 1.959, 10.194], [3.154, 8.936, 8.617], [4.24, 7.088, 13.932], [3.231, 2.73, 9.408], [5.884, 4.93, 5.116], [6.177, 4.409, 21.751], [6.179, 7.91, 21.745], [8.704, 0.916, 21.946], [1.011, 7.836, 19.509], [8.701, 7.914, 21.942], [4.92, 0.909, 23.329], [10.095, 4.898, 14.965], [10.17, 4.412, 23.341], [3.45, 7.906, 21.936], [9.789, 3.756, 18.844], [4.25, 4.156, 18.887], [0.93, 0.922, 21.747], [7.848, 7.693, 18.25], [5.628, 4.867, 14.752], [4.922, 4.407, 23.334], [10.008, 2.496, 17.215], [8.662, 5.729, 18.249], [6.21, 2.661, 23.708], [9.221, 6.892, 14.389], [0.926, 4.41, 21.758], [10.17, 7.913, 23.33], [6.255, 7.863, 19.594], [6.027, 4.494, 19.69], [3.771, 2.655, 23.763], [9.933, 6.335, 16.764], [6.756, 4.878, 17.838], [0.962, 9.664, 23.692], [3.114, 4.583, 12.696], [2.338, 9.66, 22.224], [0.928, 7.908, 21.747], [3.454, 0.912, 21.938], [3.771, 9.657, 23.75], [3.721, 3.287, 15.842], [8.626, 9.709, 18.068], [0.926, 4.526, 19.632], [6.638, 1.917, 14.734], [9.02, 6.168, 23.762], [10.174, 0.913, 23.332], [6.181, 0.92, 21.749], [2.334, 2.66, 22.237], [10.199, 6.23, 19.534], [6.21, 9.66, 23.696], [2.223, 6.176, 20.116], [7.586, 6.162, 22.234], [7.483, 0.15, 15.259], [8.702, 4.413, 21.954], [3.208, 10.534, 13.674], [3.772, 6.162, 23.76], [3.526, 6.144, 18.441], [7.589, 9.664, 22.233], [6.837, 2.625, 20.026], [5.515, 2.21, 17.573], [1.343, 0.921, 19.471], [4.961, 6.286, 19.928], [4.919, 7.907, 23.324], [2.334, 6.157, 22.236], [9.023, 9.663, 23.76], [3.294, 2.803, 17.731], [0.96, 6.164, 23.708], [7.586, 2.663, 22.239], [10.344, 8.7, 18.144], [5.005, 9.554, 19.899], [1.461, 1.84, 17.628], [8.228, 10.022, 13.549], [7.479, 5.997, 20.096], [9.107, 9.424, 16.062], [7.524, 9.758, 19.873], [9.937, 0.763, 18.734], [9.022, 2.662, 23.768], [6.21, 6.161, 23.701], [0.962, 2.659, 23.711], [3.45, 4.408, 21.952], [0.408, 3.227, 15.561], [7.983, 9.226, 12.499], [2.05, 4.563, 17.954], [3.278, 9.451, 15.817], [3.566, 1.154, 18.963], [7.32, 6.244, 13.723], [3.374, 5.064, 14.788], [8.348, 1.483, 16.635], [8.78, 4.152, 16.656], [5.666, 0.815, 19.352], [5.05, 8.314, 16.054], [6.726, 7.339, 15.471], [10.785, 7.994, 15.903], [3.998, 6.187, 16.426], [2.048, 7.47, 17.862], [8.102, 4.469, 14.372], [6.693, 3.418, 16.061], [6.595, 9.905, 17.034], [1.899, 9.603, 20.074], [2.561, 9.867, 14.706], [1.885, 2.753, 20.138], [4.894, 7.833, 18.063], [5.64, 9.869, 14.405], [4.59, 8.938, 12.136], [10.547, 8.376, 10.879], [1.376, 6.126, 15.054]]}, "run_times": ["melt and quench of 2 cells with the learned potential PET-MAD, 64 runs (170 atoms): 2,174 to 5,826 s each on 4 vCPUs (AMD EPYC, Intel Xeon).", "r²SCAN relaxation, 128 runs (170 atoms): 224 to 2,794 s each on 16 vCPUs (AMD EPYC, Intel Xeon).", "HSE06 single point, 4 runs (170 atoms): 547 to 1,471 s each on 16 vCPUs (AMD EPYC, Intel Xeon)."]}